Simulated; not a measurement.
{"formula": "La2AsO2", "space_group": "I4/mmm", "property": "orbital make-up of the electronic states", "method": {"name": "r²SCAN, with Löwdin's projections of the states", "program": "our DFT code", "known_error": "In our tests on 61 crystals, our DFT code and VASP agreed within 0.05 eV on a centre and 1 point on a share nine times in ten, but another choice of orbitals often changes a share by 10 to 60% of itself, and typically moves a centre by 0.1 eV, or by 0.3 for an early metal's d and 0.7 for a metal's p."}, "notes": ["Our DFT code projects the states on free atoms' orbitals, made orthogonal by Löwdin's method, and our own script averages over energy, so counts and shares are approximate.", "A shell's centre is the mean energy of the middle 80% of its filled states, over all its element's atoms, and its marks are the means around their 10% and 90% points. Its count includes its share of the bonds, so a formally empty shell has one too.", "What a shell has below the lowest energy that is counted, as in the 2s bands of N, O and F, is left out, so its count can be short.", "Energies are from the Fermi level, and states are counted down to −12 eV, or −17 for As 4s. A shell may have gaps between its marks, so its centre is a mean and needn't be a level. Weight in a distant band can pull a mark far out, and the centre too.", "Densities of states are of both spins, and are converged to about 5%, except beside narrow peaks and in dips. Those at the Fermi level are averaged over about 0.1 eV, so beside a steep edge they take in its tail.", "The rest of the states lies in shells that aren't named, such as most elements' outer s, or in no orbital, as between the atoms. Most metals' empty p shells aren't projected on, so their neighbours' counts and shares take in part of that weight.", "The d shell of La is wide enough to take in part of the neighbours' states, so its weight in the filled states and at the Fermi level can be too high.", "The f shell of La is empty in the free atom, so its count is mixed in from other states, and its weight in the filled states and at the Fermi level depends much on the projection."], "values": {"filled_shells": {"La 5d": {"electrons_per_atom": 1.3, "centre_eV": -3.3, "lower_mark_eV": -5.5, "upper_mark_eV": -0.9}, "La 4f": {"electrons_per_atom": 0.2, "centre_eV": -2.63, "lower_mark_eV": -4.0, "upper_mark_eV": -0.7}, "As 4s": {"electrons_per_atom": 1.7, "centre_eV": -9.42, "lower_mark_eV": -9.7, "upper_mark_eV": -9.0}, "As 4p": {"electrons_per_atom": 3.8, "centre_eV": -1.05, "lower_mark_eV": -2.1, "upper_mark_eV": -0.4}, "O 2p": {"electrons_per_atom": 4.6, "centre_eV": -3.39, "lower_mark_eV": -4.1, "upper_mark_eV": -2.4}}, "states_at_the_fermi_level_per_eV_per_atom": 0.21, "mean_states_per_eV_per_atom_in_ranges_from_the_fermi_level": {"−1.5 to 0 eV": 0.5, "−0.3 to 0 eV": 0.21, "0 to 0.3 eV": 0.24, "0 to 1.5 eV": 0.13}, "shares_at_the_fermi_level_percent": {"As 4p": 76, "La 5d": 12, "La 4f": 4, "O 2p": 3, "As 4s": 1, "the rest": 4}, "states_at_the_fermi_level_per_eV_per_atom_of_its_element": {"La 5d": 0.064, "La 4f": 0.02, "As 4s": 0.009, "As 4p": 0.82, "O 2p": 0.019}}, "structure": {"cell": {"a": 3.987, "c": 13.525}, "sites": [["La", "4e", 0, 0, 0.3429], ["As", "2a", 0, 0, 0], ["O", "4d", 0, 0.5, 0.25]], "relaxed_in": "r²SCAN", "starting_structure": "a calculated one from the Alexandria database"}, "ground_state": {"method": "r²SCAN", "program": "our DFT code", "energy_above_hull_meV_per_atom": 73, "magnetic_order": "none"}, "notes_on_the_results": {"notes": ["Within 1.5 eV of the Fermi level the density of states, per eV and atom and averaged over about 0.1 eV, is highest (1.50) at −0.70 eV. It stays above half of that from −0.88 to −0.58 eV. Within 1.5 eV of the Fermi level it is lowest (0.000) at the upper end of that range."]}, "run_times": {"this_property": ["Our DFT code, r²SCAN single point with density of states (5 atoms, 9×9×9 k-mesh, 17×17×17 k-mesh for the density of states): 17 s on 16 vCPUs (Intel Xeon)."]}}